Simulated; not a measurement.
{"formula": "Fe3Sb4O6F6", "space_group": "R3m", "property": "infrared spectrum", "method": {"name": "r²SCAN+U (U = 2.5 eV on Fe), from the harmonic vibrations at Γ and the Born charges, with those charges from Berry phases, and with the electronic permittivity in HSE06", "program": "dft", "known_error": "In our tests of r²SCAN on 200 measured infrared and Raman lines of 41 crystals, half of the frequencies were within 1.6% and nine in ten within 7%, soft ones worst, but no intensity was compared with a measurement; none of those tests was on a magnet."}, "notes": ["In our tests HSE06's electronic permittivity was 5% below the measured one in MnO, and 7 to 25% below PBEsol+U's in four oxides.", "By symmetry, the optical modes are 11A1 + 18E, seen in both Raman and infrared spectra; and 7A2, seen in neither.", "Only a few kinds of bond are examined in naming a mode's motion, so it may also stretch others.", "The lines are at their harmonic, transverse frequencies, and a negative one is imaginary. Stability away from Γ wasn't calculated. Intensities are areas, averaged over directions and for a mole of the formula as it's written. A relative one has the largest as 100, and is null where symmetry forbids the line. Brackets give the direction of the field that is absorbed. Only the main shares of the kinetic energy are given.", "The values leave out spin–orbit coupling.", "The remaining notes are on the crystal's structure and ground state.", "In our tests on oxides, the gap in r²SCAN with a U missed measured ones by 0.5 eV on average, and was about as often too wide as too narrow.", "r²SCAN+U can choose the wrong magnetic order, or give one to a crystal that really has none.", "With a U, an order of the d orbitals can distort a crystal far more than it really does."], "structure": {"cell": {"a": 11.791, "c": 7.104}, "sites": [["Fe", "9b", 0.1654, 0.8346, 0], ["Sb", "3a", 0, 0, 0.9845], ["Sb", "9b", 0.1043, 0.8957, 0.5598], ["O", "9b", 0.0813, 0.9187, 0.8322], ["O", "9b", 0.2519, 0.7481, 0.1675], ["F", "18c", 0.001, 0.2546, 0.1714]], "relaxed_in": "r²SCAN+U (U = 2.5 eV on Fe)", "starting_structure": "a calculated one from the Open Quantum Materials Database"}, "values": {"infrared_active_lines": 29, "strongest_line_cm-1": null, "as_calculated_for_the_unstable_structure": {"strongest_line_cm-1": 728, "its_intensity_km_per_mol": 2347, "total_intensity_km_per_mol": 8637, "highest_polar_longitudinal_frequency_cm-1": 780, "lines": [{"frequency_cm-1": -448, "symmetry": "A2", "relative_intensity": null, "raman_active": false, "kinetic_energy": "F 100%", "motion": "stretches Fe–F"}, {"frequency_cm-1": -29, "symmetry": "E (⊥ c)", "relative_intensity": 0, "raman_active": true, "kinetic_energy": "F 56%, Sb 31%"}, {"frequency_cm-1": -19, "symmetry": "A2", "relative_intensity": null, "raman_active": false, "kinetic_energy": "F 57%, Sb 30%"}, {"frequency_cm-1": 85, "symmetry": "E (⊥ c)", "relative_intensity": 4, "raman_active": true, "kinetic_energy": "Sb 49%, F 42%"}, {"frequency_cm-1": 92, "symmetry": "A1 (∥ c)", "relative_intensity": 10, "raman_active": true, "kinetic_energy": "F 45%, Sb 31%, Fe 22%"}, {"frequency_cm-1": 94, "symmetry": "E (⊥ c)", "relative_intensity": 9, "raman_active": true, "kinetic_energy": "Sb 38%, F 37%, Fe 23%"}, {"frequency_cm-1": 98, "symmetry": "A2", "relative_intensity": null, "raman_active": false, "kinetic_energy": "Sb 59%, F 36%"}, {"frequency_cm-1": 128, "symmetry": "E (⊥ c)", "relative_intensity": 4, "raman_active": true, "kinetic_energy": "F 91%"}, {"frequency_cm-1": 129, "symmetry": "A1 (∥ c)", "relative_intensity": 10, "raman_active": true, "kinetic_energy": "F 50%, Fe 47%"}, {"frequency_cm-1": 132, "symmetry": "A2", "relative_intensity": null, "raman_active": false, "kinetic_energy": "F 93%"}, {"frequency_cm-1": 154, "symmetry": "E (⊥ c)", "relative_intensity": 10, "raman_active": true, "kinetic_energy": "F 56%, Sb 23%, Fe 16%"}, {"frequency_cm-1": 157, "symmetry": "E (⊥ c)", "relative_intensity": 3, "raman_active": true, "kinetic_energy": "Fe 41%, F 27%, Sb 26%"}, {"frequency_cm-1": 157, "symmetry": "A1 (∥ c)", "relative_intensity": 0, "raman_active": true, "kinetic_energy": "Sb 39%, F 38%, Fe 19%"}, {"frequency_cm-1": 171, "symmetry": "A1 (∥ c)", "relative_intensity": 0, "raman_active": true, "kinetic_energy": "F 59%, Sb 20%"}, {"frequency_cm-1": 177, "symmetry": "E (⊥ c)", "relative_intensity": 2, "raman_active": true, "kinetic_energy": "F 69%"}, {"frequency_cm-1": 179, "symmetry": "E (⊥ c)", "relative_intensity": 0, "raman_active": true, "kinetic_energy": "Sb 81%, O 17%"}, {"frequency_cm-1": 182, "symmetry": "E (⊥ c)", "relative_intensity": 0, "raman_active": true, "kinetic_energy": "O 69%"}, {"frequency_cm-1": 185, "symmetry": "A2", "relative_intensity": null, "raman_active": false, "kinetic_energy": "O 85%"}, {"frequency_cm-1": 254, "symmetry": "A1 (∥ c)", "relative_intensity": 5, "raman_active": true, "kinetic_energy": "Sb 60%, Fe 23%, O 15%"}, {"frequency_cm-1": 255, "symmetry": "E (⊥ c)", "relative_intensity": 3, "raman_active": true, "kinetic_energy": "Fe 80%"}, {"frequency_cm-1": 257, "symmetry": "A1 (∥ c)", "relative_intensity": 7, "raman_active": true, "kinetic_energy": "Sb 47%, Fe 30%, O 20%"}, {"frequency_cm-1": 258, "symmetry": "E (⊥ c)", "relative_intensity": 26, "raman_active": true, "kinetic_energy": "Fe 56%, O 31%"}, {"frequency_cm-1": 270, "symmetry": "A2", "relative_intensity": null, "raman_active": false, "kinetic_energy": "Fe 87%"}, {"frequency_cm-1": 294, "symmetry": "A1 (∥ c)", "relative_intensity": 4, "raman_active": true, "kinetic_energy": "O 48%, Sb 36%"}, {"frequency_cm-1": 296, "symmetry": "E (⊥ c)", "relative_intensity": 10, "raman_active": true, "kinetic_energy": "O 50%, Sb 35%"}, {"frequency_cm-1": 341, "symmetry": "E (⊥ c)", "relative_intensity": 0, "raman_active": true, "kinetic_energy": "F 61%, O 32%", "motion": "stretches Fe–F"}, {"frequency_cm-1": 384, "symmetry": "A1 (∥ c)", "relative_intensity": 16, "raman_active": true, "kinetic_energy": "F 85%", "motion": "stretches Fe–F"}, {"frequency_cm-1": 404, "symmetry": "E (⊥ c)", "relative_intensity": 35, "raman_active": true, "kinetic_energy": "F 83%, Fe 16%", "motion": "stretches Fe–F"}, {"frequency_cm-1": 474, "symmetry": "E (⊥ c)", "relative_intensity": 39, "raman_active": true, "kinetic_energy": "O 90%"}, {"frequency_cm-1": 475, "symmetry": "A1 (∥ c)", "relative_intensity": 21, "raman_active": true, "kinetic_energy": "O 91%"}, {"frequency_cm-1": 500, "symmetry": "E (⊥ c)", "relative_intensity": 0, "raman_active": true, "kinetic_energy": "O 58%, F 37%", "motion": "stretches Fe–F"}, {"frequency_cm-1": 546, "symmetry": "A1 (∥ c)", "relative_intensity": 0, "raman_active": true, "kinetic_energy": "O 100%"}, {"frequency_cm-1": 582, "symmetry": "A2", "relative_intensity": null, "raman_active": false, "kinetic_energy": "O 94%", "motion": "stretches Sb–O"}, {"frequency_cm-1": 588, "symmetry": "E (⊥ c)", "relative_intensity": 0, "raman_active": true, "kinetic_energy": "O 94%", "motion": "stretches Sb–O"}, {"frequency_cm-1": 726, "symmetry": "A1 (∥ c)", "relative_intensity": 47, "raman_active": true, "kinetic_energy": "O 93%", "motion": "stretches Sb–O"}, {"frequency_cm-1": 728, "symmetry": "E (⊥ c)", "relative_intensity": 100, "raman_active": true, "kinetic_energy": "O 93%", "motion": "stretches Sb–O"}]}}, "ground_state": {"method": "r²SCAN+U", "program": "dft", "energy_above_hull_meV_per_atom": 7, "magnetic_order": "antiferromagnetic"}, "notes_on_the_results": {"notes": ["No line or strength counts as a value, since the structure is unstable.", "The Born charges, as means over directions and each element's atoms, are 2.42 for Fe, 3.13 for Sb, −1.88 for O and −1.42 for F. A line's dipole needn't follow from the mean Born charges, since their principal values run from −3.14 to −0.82 for O and from −1.86 to −1.18 for F.", "An imaginary frequency means that in r²SCAN+U the crystal would distort along that vibration. Moving the atoms along the vibration at 448i cm⁻¹ would lower the space group to R3.", "The remaining notes are on the crystal's structure and ground state.", "The crystal's relaxation began in space group I-43m with 19 atoms in the primitive cell, and didn't keep that symmetry."]}, "run_times": {"this_property": ["r²SCAN+U finite-difference Γ-point phonons with their ground state (38 atoms, 54 k-points, spin-polarised): 2.3 h on 16 vCPUs (AMD EPYC).", "r²SCAN+U single point with Berry-phase polarisation, 25 runs (38 atoms, 5×5×5 k-mesh, spin-polarised): 4.3 to 17 min each on 32 vCPUs (AMD EPYC), summing to 4.5 h.", "HSE06 single point (38 atoms, 3×3×3 k-mesh, spin-polarised): 15 min on 16 vCPUs (AMD EPYC).", "HSE06 DFPT permittivity and Born charges with their ground state (38 atoms, 3×3×3 k-mesh, spin-polarised): 96 min on 32 vCPUs (AMD EPYC).", "Together these used 237 vCPU-hours."]}}